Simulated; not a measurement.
{"material": "amorphous Al₈₀Mg₂₀ oxynitride with 9% N", "nominal_atomic_percent": {"Al": 34.19, "Mg": 8.55, "N": 5.15, "O": 52.11}, "how_its_cells_were_made": "The learned potential PET-MAD-S 1.6 cooled 6 melts of about 98 atoms (starting temperature 3100 to 3500 K) at 68 to 77 K/ps, with its pressure corrected to DFT's, to 45% of their starting temperature, and then to 300 K in a few ps. VASP, in r²SCAN+rVV10 without spin, then relaxed each glass's atoms and volume at 0 K. Springs kept the hot anions from pairing. So fast a quench leaves more disorder than a real glass has, and the composition may really crystallise or unmix.", "cell": "Number 4 of 6. One cell's values scatter about the glass's.", "atoms_in_the_cell": {"Al": 33, "Mg": 9, "N": 5, "O": 51}, "structure": {"method": "A learned potential's quench, last relaxed in r²SCAN+rVV10 by our DFT code.", "cubic_cell_side_angstrom": 10.314, "positions_angstrom": {"Al": [[2.44, 0.83, 6.59], [9.61, 4.33, 2.69], [7.9, 3.26, 5.43], [0.45, 1.47, 9.14], [5.47, 3.36, 9.53], [4.15, 3.13, 1.56], [1.88, 9.14, 8.88], [0.98, 6.7, 0.19], [8.39, 6.31, 7.69], [0.36, 7.15, 2.63], [4.77, 4.7, 4.12], [4.52, 8.97, 3.9], [10.02, 0.73, 6.04], [4.08, 5.99, 8.95], [8.33, 6.5, 0.24], [3.09, 7.92, 6.43], [6.55, 0.18, 8.17], [2.27, 3.9, 10.14], [1.42, 1.93, 1.81], [8.64, 9.01, 3.58], [6.06, 5.23, 6.92], [5.62, 8.26, 7.07], [6.83, 0.48, 5.14], [1.71, 5.47, 4.61], [0.13, 8.03, 5.76], [4.26, 0.92, 9.45], [9.6, 4.19, 9.44], [4.09, 1.63, 3.77], [6.52, 7.02, 2.58], [9.28, 9.2, 8.55], [7.0, 3.89, 2.19], [1.27, 9.85, 3.62], [0.47, 3.24, 6.67]], "Mg": [[4.84, 2.42, 6.68], [8.59, 5.92, 4.74], [6.45, 0.45, 2.02], [3.25, 10.09, 1.47], [9.15, 1.21, 2.5], [3.56, 6.34, 1.88], [7.71, 1.67, 10.08], [1.41, 5.69, 7.53], [5.45, 8.39, 0.14]], "N": [[0.16, 5.63, 3.62], [3.16, 1.69, 2.24], [0.9, 1.6, 7.38], [0.06, 8.47, 3.92], [6.05, 1.82, 8.8]], "O": [[3.73, 1.19, 7.78], [8.22, 5.27, 9.2], [0.06, 2.81, 2.47], [9.78, 9.36, 6.79], [1.6, 4.31, 5.89], [3.88, 2.68, 10.04], [8.11, 9.84, 2.18], [7.7, 4.72, 6.4], [0.69, 0.35, 2.19], [1.84, 7.24, 1.65], [8.52, 0.21, 4.66], [6.93, 7.27, 0.91], [8.13, 3.95, 3.8], [2.96, 10.0, 9.89], [8.09, 0.05, 8.95], [4.23, 6.87, 0.08], [6.61, 2.11, 5.65], [2.74, 4.89, 8.75], [4.53, 8.41, 5.54], [5.76, 3.79, 0.89], [10.25, 4.43, 7.83], [2.95, 9.44, 3.38], [1.43, 7.41, 8.95], [7.5, 2.12, 1.79], [0.66, 4.93, 0.03], [5.53, 9.12, 8.62], [8.4, 4.87, 1.46], [1.18, 0.42, 5.11], [6.04, 5.39, 3.06], [8.76, 7.59, 8.92], [7.7, 7.51, 3.81], [6.72, 6.87, 7.1], [0.36, 9.98, 9.32], [9.45, 6.72, 6.33], [9.34, 2.47, 9.56], [4.98, 3.12, 3.3], [5.14, 0.06, 0.7], [9.42, 2.47, 5.77], [9.78, 7.15, 1.05], [3.3, 5.62, 3.86], [4.13, 7.03, 7.51], [5.42, 4.81, 8.52], [1.42, 2.31, 0.05], [2.35, 9.32, 7.15], [5.02, 7.92, 2.64], [3.56, 1.61, 5.38], [3.03, 4.47, 1.33], [5.02, 4.42, 5.82], [1.71, 7.02, 5.82], [6.57, 9.78, 6.51], [5.51, 0.23, 3.85]]}}, "density": {"method": "The volume that VASP's r²SCAN+rVV10 gave after the learned potential's quench.", "known_error": "It was 4% from the measured density (root mean square) in 45 oxide glasses and dense films.", "g_per_cm3": 3.02}, "thermal_conductivity": {"method": "Calculated by the harmonic theory of Allen and Feldman, in r²SCAN+rVV10 without spin, by our plane-wave PAW DFT code. That relaxed the cell's atoms again at its volume, to 0.003 eV/Å, and found its force constants by perturbation theory, at 500 eV and Γ. They were interpolated to 4×4×4 wavevectors, with the long-ranged forces of the Born charges. A mode's diffusivity sums its couplings to the others by the heat flux, and we gave that sum's delta function a Gaussian's standard deviation of 1.5 meV, which is four spacings of the lower half of the modes. The modes have Bose–Einstein statistics, and the structure is frozen at every temperature. Anharmonicity, the long free paths of sound waves, any electrons' heat and a film's interfaces are left out.", "known_error": "It usually reads low, and it failed its check on films. For about 55 bulk oxide glasses at room temperature, it gave a median 0.8 of the measured value, and 0.65 to 1.1 for eight in ten. About a quarter of those were measured as diffusivities, which we multiplied by our own heat capacities. For 19 oxide and nitride films the median was 0.8 too, but that range was 0.5 to 1.6, and it predicted the changes between one laboratory's films no better than assuming none. In–Zn and In–Ga–Zn oxides read 0.45 to 0.75, and no oxide of Hf or Zr could be checked. Other temperatures are nearly unchecked, and the cold values can be much lower still, as Si₃N₄'s was at 100 K.", "cautions": ["Some of these results are doubtful; see the notes after them."], "at_300_k_w_per_m_k": 1.51, "along_x_y_and_z_at_300_k_w_per_m_k": [1.51, 1.52, 1.49], "by_temperature_w_per_m_k": {"100 K": 0.598, "150 K": 0.943, "200 K": 1.2, "250 K": 1.38, "300 K": 1.51, "400 K": 1.67, "500 K": 1.77, "600 K": 1.83}, "notes_on_the_results": {"cautions": ["In this cell, halving or doubling the Gaussian changes the value at 100 K by 11%."]}}, "dielectric_response": {"method": "Perturbation theory in r²SCAN+rVV10 by our DFT code, on a shifted 2×2×2 mesh, with the ions' part from the harmonic modes at Γ. One soft mode can dominate that part in a cell.", "known_error": "These weren't themselves checked against measurements. In 356 oxide cells both constants were a median 2% above those of a method in VASP, whose static constant erred by about 25% against measured oxides. That one was 1.6 to 1.8 times too high for five of nine films with much La or Zr, and only 0.4 to 0.6 of the four highest measured constants, those of Nb₂O₅, SrTa₂O₆, LaLuO₃ and a bismuth borate.", "electronic_dielectric_constant": 2.91, "static_dielectric_constant": 7.93, "mean_born_charges_e": {"Al": 2.65, "Mg": 2.0, "N": -2.11, "O": -1.86}}, "run_times": ["r²SCAN+rVV10 relaxation, perturbation theory with a field and Allen–Feldman sums in our DFT code (98 atoms): 339 s on 16 vCPUs (AMD EPYC)."]}